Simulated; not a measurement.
{"formula": "Rb3Pa2UN6", "space_group": "C2/m", "property": "relaxed structure and formation energy", "method": {"name": "r²SCAN", "program": "dft", "known_error": "On compounds of Pa to Cm in our tests, with or without rVV10, it missed over 50 measured formation enthalpies by 0.07 to 0.08 eV per atom and 147 volumes by 2.2% on average. Its competing phases and elements may have used any of our builds. Put on one zero, their energies agreed within 0.13 meV per atom in nine of ten, but about one magnetic run in fifty ended in another state."}, "notes": ["A learned potential took the relaxation's first steps, and DFT finished it. No distortion of lower symmetry was looked for, except any that an order of spins or orbitals brings, so the crystal may be unstable against one.", "The values with spin–orbit coupling rest on a further run, with no atom moved and the spins started along c. All the others leave it out. With Pa to Cm we haven't tested the coupling's effect on the formation energy against measurement, and it can differ much between functionals and between programs.", "The hull is built from a list of measured and predicted phases of these elements, in the same method. Most of those were relaxed by a learned potential and then loosely by DFT, which in a few left the potential's cell as it was.", "In our tests the cohesive energies of Th to Cm missed by up to 1 eV per atom.", "A label such as Rb1 counts that element's sites, in the structure's order.", "The formation energy is relative to bcc Rb, tetragonal Pa, α-U and N₂ molecules.", "Our list of phases has no other structure of this formula, so none was compared.", "Few compounds of Pa have been made, so a missing competing phase is likelier than usual.", "A partly filled 5f shell has several states in r²SCAN, and a calculation can end in one that is up to 0.1 eV per atom above the lowest, with another gap and another ranking of the magnetic orders. In our tests against measurement, r²SCAN bound U₂N₃ too strongly, by 0.12 to 0.15 eV per atom, though it had UN's formation energy right.", "The moments on uranium are the spins alone, without the orbital moment, which opposes the spin and is usually as large or larger. The real moments on uranium, and their order, may be quite different, or they may vanish.", "Protactinium and uranium have no stable isotopes, so this crystal is radioactive.", "With spin–orbit coupling a gap in r²SCAN is usually too narrow, so it needn't be nearer the real one than the gap without.", "r²SCAN can choose the wrong magnetic order, or give one to a crystal that really has none."], "caution": "Some of these results are doubtful; see the notes after them.", "values": {"formation_energy_eV_per_atom": -1.304, "energy_above_hull_meV_per_atom": 3, "cohesive_energy_eV_per_atom": 5.4, "band_gap_eV": 1.01, "gap_is_direct": false, "least_direct_gap_eV": 1.19, "density_g_per_cm3": 7.69, "volume_Å3_per_atom": 18.71, "magnetic_order": "ferromagnetic", "kind_of_order_is_decided_in_this_method": false, "net_moment_μB_per_formula_unit": 1.0, "formation_energy_with_spin_orbit_eV_per_atom": -1.331, "band_gap_with_spin_orbit_eV": 0.91, "dimensions_of_bonding": 3, "is_polar": false, "nearest_neighbours_Å": {"U–N": 2.29, "Pa–N": 2.32, "Rb–N": 3.11}, "neighbours": {"Rb1": "6 N (4 at 3.11 and 2 at 3.13 Å)", "Rb2": "6 N (4 at 3.11 and 2 at 3.14 Å)", "Pa": "6 N at 2.32 Å, 3 U at 3.59 Å and 3 Pa at 3.59 Å [PaN₆ octahedron, angles 77 to 102°]", "U": "6 N at 2.29 Å and 6 Pa at 3.59 Å [UN₆ octahedron, angles 78 to 102°]", "N1": "1 U at 2.29 Å, 2 Pa at 2.32 Å and 3 Rb (2 at 3.11 and 1 at 3.13 Å)", "N2": "1 U at 2.29 Å, 2 Pa at 2.32 Å and 3 Rb (2 at 3.11 and 1 at 3.14 Å)"}, "shortest_distances_of_other_pairs_Å": {"Rb–Rb": 3.57, "Rb–U": 3.94, "Rb–Pa": 3.94}, "lowest_mixture_of_other_formulas": [{"formula": "Pa6UN12", "space_group": "R-3", "share_of_atoms": 0.528, "formation_energy_eV_per_atom": -1.954, "structure_is_from": "Alexandria"}, {"formula": "Rb", "share_of_atoms": 0.222}, {"formula": "UN2", "space_group": "Fm-3m", "share_of_atoms": 0.167, "formation_energy_eV_per_atom": -1.558, "structure_is_from": "the Materials Project"}, {"formula": "RbN2", "space_group": "Cmcm", "share_of_atoms": 0.083, "formation_energy_eV_per_atom": -0.19, "structure_is_from": "Alexandria"}], "energy_above_that_mixture_meV_per_atom": 3}, "structure": {"cell": {"a": 6.22, "b": 10.773, "c": 7.015, "beta": 107.19}, "sites": [["Rb", "2a", 0, 0, 0], ["Rb", "4g", 0, 0.3342, 0], ["Pa", "4h", 0, 0.1667, 0.5], ["U", "2d", 0, 0.5, 0.5], ["N", "4i", 0.2205, 0, 0.6523], ["N", "8j", 0.2158, 0.3349, 0.6523]], "relaxed_in": "r²SCAN", "before_relaxation": {"source": "a calculated one from the Alexandria database", "space_group": "C2/m", "cell": {"a": 6.244, "b": 10.815, "c": 7.057, "beta": 107.15}, "sites": [["Rb", "2a", 0, 0, 0], ["Rb", "4g", 0, 0.3342, 0], ["Pa", "4h", 0, 0.1667, 0.5], ["U", "2d", 0, 0.5, 0.5], ["N", "4i", 0.2212, 0, 0.6501], ["N", "8j", 0.2145, 0.3356, 0.6501]]}}, "notes_on_the_results": {"notes": ["Another state ties with parallel spins, which are shown by convention.", "The lowest orders that were compared lie within 1 meV per magnetic atom of each other, so in this method the crystal would order only below about 10 K, if at all, unless other pairs of spins couple more strongly.", "Through its 6 N, Pa shares edges with 3 Pa and 3 U. Through its 6 N, U shares edges with 6 Pa. That count leaves out Rb.", "The magnetic order is undecided, since the lowest states are too close to rank with confidence.", "The gap depends on the order: in r²SCAN and on the same k-points, another state, with opposed spins and no net moment, has a gap that is 0.13 eV wider.", "The band gap runs from the top of the valence bands at the zone-boundary point k = (0, 1, 0) in the majority spin to the bottom of the conduction bands at the zone-boundary point k = (0, 0, 0.5) in the other. The least direct gap within one spin lies at Γ. r²SCAN puts the filled 5f levels of uranium too high and the empty ones too low, so the real gap may be much wider than r²SCAN's. Here k is in the reciprocal axes of the conventional cell.", "Spin–orbit coupling changes the gap by at most a third, and on average narrows the direct gaps by under a third of the least one, so the bands are taken not to be inverted by it."]}, "run_times": {"relaxation_and_ground_state": ["The learned potential PET-OMat, first guess at the structure, which DFT may not use (12 atoms): 11 s on 4 vCPUs (AMD EPYC).", "r²SCAN single point, 10 runs: from 11 s (12 atoms, 24 k-points, spin-polarised, light settings) to 36 s (24 atoms, 12 k-points, spin-polarised, light settings) on 4 vCPUs (Intel Xeon), summing to 3.0 min.", "r²SCAN single point, 5 runs (spin-polarised): from 5 s (24 atoms, 18 k-points, light settings) to 26 s (24 atoms, 96 k-points) on 16 vCPUs, summing to 65 s.", "r²SCAN relaxation (12 atoms, 100 k-points, spin-polarised, 7 steps): 95 s on 16 vCPUs (Intel Xeon).", "r²SCAN single point with band energies, 2 runs (12 atoms, 192 k-points, spin-polarised): 9 s (bands at 27 k-points) and 21 s (bands at 97 k-points) on 16 vCPUs.", "r²SCAN single point with band energies (12 atoms, 24 k-points, bands at 15 k-points, spin-polarised): 16 s on 4 vCPUs (Intel Xeon).", "r²SCAN+SOC single point with band energies, 2 runs (12 atoms, 24 k-points): 28 s (bands at 15 k-points) and 28 s (with a search for the band edges over many further k-points) on 16 vCPUs (Intel Xeon).", "Together these used 80 vCPU-minutes."]}}